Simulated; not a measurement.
{"material": "P6/mmm YSi₂(10-11) on P6/mmm ThNi₂(10-11)", "family": "joints between two conductors", "design": {"substrate": "ThNi2", "film": "YSi2 P6/mmm", "fit": 1}, "method": "One abrupt interface between two stoichiometric slabs in vacuum, at 0 K, with the film strained to the substrate. Indices are on the axes of each space group's standard setting. Each crystal was relaxed beforehand in r²SCAN+rVV10 in VASP. The learned potential PET-MAD ranked its faces and endings, and with D3 chose the arrangement, and but for magnetic metals and some other magnets set the film's thinning and inner displacements and each slab's far face, which DFT holds as they are. r²SCAN+rVV10 in our DFT code (PAW, 480 eV, dipole correction) relaxed up to 6 Å on each side of the interface, and the same atoms of each slab alone, for up to three pairs of endings. The values are those of the pair with the highest work of separation less the cost of its two cuts, which is the potential's less what the bare slabs gain in DFT.", "check_against_measurements": {"summary": "The works were compared with published values for 30 pairs. The 6 pairs of solid elements, whose values rest on estimated surface energies, were 0.27 J/m² off (root mean square), but the 24 of a metal on a carbide, nitride or boride, mostly measured as liquid drops and then raised by 28% (the median by which the solid metals' calculated surface energies exceed their liquids' measured surface tensions), were 1.3 J/m² too high on average, and their differences hardly beat predicting none (1.15 against 1.26 J/m²). The work functions of 41 faces, nearly all of elements, were 0.31 eV off, and 0.11 eV too low on average. Works between other compounds, and the distance, are unchecked. About a fifth of the library was added after this comparison: most of its magnets, ordered alloys and semimetals, every crystal of over 24 atoms, and those with Pr, Nd or a noble gas.", "properties": {"work of separation": {"bar": "missed, with an error in a change of 1.18 J/m², against a bar of 0.45 and 1.44 for predicting no change", "least_change_taken_as_resolved": "1.45 J/m²"}, "contact potential": {"bar": "missed, with an error in a change of 0.41 eV, against a bar of 0.30 and 0.82 for predicting no change", "least_change_taken_as_resolved": "0.45 eV"}}}, "warnings": ["Nothing tests whether the two crystals would react, or whether this interface could be grown. Other faces, endings or oxygen contents can give very different values."], "substrate": {"formula": "ThNi2", "space_group": "P6/mmm", "lattice_lengths_A": [4.066, 4.066, 3.759], "face": "(10-11)", "cells_in_the_ending": 1, "outer_planes_before_relaxing": "Ni, Th at 0.4 Å, Ni at 0.9 Å, Ni at 2.6 Å", "bare_work_function_eV": 3.42}, "film": {"formula": "YSi2", "space_group": "P6/mmm", "lattice_lengths_A": [4.067, 4.067, 3.975], "face": "(10-11)", "cells_in_the_ending": 1, "outer_planes_before_relaxing": "Si, Y at 0.4 Å, Si at 0.9 Å, Si at 2.6 Å", "note": "The lattice lengths are the unstrained crystal's, and the bare levels the strained film's.", "bare_work_function_eV": 4.16}, "fit": "1 cell of YSi₂(10-11) on 1 of ThNi₂(10-11), with [1-210] along [1-210], in 20.9 Å² and 30 atoms; the film is strained by +0.0% and −3.0% in the plane and +1.4% along its normal", "values": {"work_of_separation_J_per_m2": 2.81, "shortest_distance_across_A": 2.27, "contact_potential_eV": 0.74}, "standard_errors": {}, "definitions": {"work_of_separation_J_per_m2": "The energy to part the interface into two relaxed slabs, with the film still strained.", "shortest_distance_across_A": "The shortest distance between an atom of the substrate and one of the film.", "contact_potential_eV": "The film's work function less the substrate's, on the bare faces that join."}, "search": ["the learned potential PET-MAD, with D3's dispersion, relaxed 32 placings, and has a work of separation of 2.86 J/m² for this one", "ThNi₂ ends, before relaxing and in one cell of its face, in Ni, Th at 0.4 Å, Ni at 0.9 Å, Ni at 2.6 Å", "YSi₂ ends, before relaxing and in one cell of its face, in Si, Y at 0.4 Å, Si at 0.9 Å, Si at 2.6 Å"], "other_endings": [], "bonding": "shortest distance across 2.27 Å (Si–Ni, the film's atom first); contacts within 1.17 times their covalent radii and 0.7 Å of both atoms' shortest: Si–Ni 14.3 per nm² at 2.27–2.41 Å, Y–Ni 4.8 per nm² at 2.82 Å, Si–Th 4.8 per nm² at 3.32 Å", "structure": {"cell_A": [[4.066, 0.0, 0.0], [2.033, 5.15, 0.0], [0.0, 0.0, 38.4]], "symbols": "Ni Th Ni Ni Th Ni Ni Th Ni Ni Th Ni Ni Th Ni Si Y Si Si Y Si Si Y Si Si Y Si Si Y Si", "substrate_atoms": 15, "positions_from_the_learned_potential_A": [[2.05, 2.45, 7.19], [4.09, 0.5, 7.22], [4.08, 3.55, 7.6], [2.06, 0.19, 9.16], [2.05, 3.13, 9.82], [4.1, 0.9, 10.16], [4.07, 2.51, 11.86], [2.03, 0.34, 12.29], [2.03, 3.31, 12.72], [2.02, 4.99, 14.38], [4.05, 2.84, 14.87], [2.02, 0.7, 15.22], [2.02, 2.28, 16.97], [4.05, 0.15, 17.29], [4.06, 3.17, 18.05], [4.05, 3.14, 31.21], [2.02, 1.02, 30.47], [2.02, 3.98, 30.34], [4.05, 0.18, 28.39], [4.06, 3.17, 27.98], [2.02, 0.97, 27.54], [2.02, 2.51, 25.78], [4.05, 0.31, 25.34], [4.05, 3.26, 24.9], [4.05, 4.83, 23.19], [2.02, 2.63, 22.61], [4.05, 0.48, 22.28], [4.06, 1.86, 20.24], [4.05, 4.82, 20.29], [2.02, 2.82, 19.19]], "relaxed_positions_A": [[2.05, 2.45, 7.19], [4.09, 0.5, 7.22], [4.08, 3.55, 7.6], [2.06, 0.19, 9.16], [2.05, 3.13, 9.82], [4.1, 0.9, 10.16], [4.07, 2.51, 11.86], [2.03, 0.34, 12.29], [2.03, 3.31, 12.72], [2.03, 4.96, 14.4], [4.07, 2.85, 14.88], [2.03, 0.68, 15.23], [2.05, 2.38, 16.87], [4.07, 0.23, 17.43], [4.08, 3.31, 17.98], [4.03, 3.02, 31.36], [2.0, 0.9, 30.62], [2.0, 3.86, 30.49], [4.03, 0.06, 28.54], [4.04, 3.05, 28.12], [2.0, 0.85, 27.69], [2.0, 2.39, 25.93], [4.03, 0.19, 25.49], [4.03, 3.14, 25.05], [4.05, 4.71, 23.34], [2.02, 2.5, 22.86], [4.05, 0.35, 22.37], [4.06, 1.75, 20.39], [4.07, 4.67, 20.45], [2.04, 2.7, 19.12]], "largest_force_eV_per_A": 0.029}, "run_times": ["structure search with the learned potential PET-MAD and D3 (30 atoms): 89 s on 16 vCPUs (AMD EPYC).", "r²SCAN+rVV10 relaxation of a slab in our DFT code, 3 runs (15 to 30 atoms): 17 to 77 s each on 16 vCPUs (AMD EPYC, Intel Xeon).", "r²SCAN+rVV10 single point of a slab in our DFT code, 3 runs (15 to 30 atoms): 15 to 145 s each on 16 vCPUs (Intel Xeon)."]}